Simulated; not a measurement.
{"step": "Al(CH3CH(CH2)CH3)2(Cp)* → Al(CH3CH(CH2)CH3)(Cp)* + CH3CH(CH2)CH3*", "abbreviations": {"CH3CH(CH2)CH3": "isobutyl, C4H9", "Cp": "cyclopentadienyl, C5H5"}, "face": "Al₃Sc(111)", "about": "Part of a network of reactions for the thermal atomic layer deposition of Al3Sc on itself. The slab was cut from the crystal at rev-vdW-DF2's lattice (a = 4.094 Å), and is 7.3 Å thick, with its lowest 50% of atoms held and Al and Sc outermost. In rev-vdW-DF2 it had the lowest surface energy of 9 endings of 5 low-index faces that aren't polar, each in its smallest cell, at chemical potentials midway between those of the film's equilibria with its two neighbouring solids. In rev-vdW-DF2's tests of this slab with Cl, CO and an adatom, a finer k-mesh than the energies' moved an energy of adsorption by up to 0.03 eV (2.3%), a wider cell (where the site was the same) by 0.04 eV (2.8%), and more held layers by 0.11 eV (7.6%), where the percentages are of those energies' mean size.", "method": "Plane-wave PAW DFT in our DFT code. rev-vdW-DF2 made the structures and vibrations, from starts that learned potentials proposed, and r²SCAN+rVV10, optB88-vdW and RPBE are single points on those structures. optB88-vdW is close kin to rev-vdW-DF2, so their agreement shows little, and RPBE has no dispersion, so it binds large fragments too weakly. A star marks what is adsorbed. Each fragment is alone in its cell on a clean face, where a film that grows is crowded and rough. Energies are electronic, with no zero-point energy unless they say so. The slab is Al84Sc28, with its lowest 56 atoms held, in a cell of 2.03 nm² by 27.5 Å, with a dipole correction. Its k-mesh is 2×2 shifted for structures and 2×2 shifted for energies, which are extrapolated from a Gaussian smearing of 0.2 eV. Each energy had a search for lower electronic states. rev-vdW-DF2's also tested for a magnet, and the other methods have spin only where it found one. Wavenumbers are with the slab held still, so by the reduced mass the stretch of a bond to one of its atoms is too low, by up to about half where that atom is much the lighter. Reactants and products are each at their lowest found, and apart, from runs that aren't among those timed here. Free molecules and solids were relaxed in rev-vdW-DF2 too, in cells and meshes of their own, and each method has one cutoff for them and the slab. Atoms count as bonded within 1.22 times the sum of their covalent radii plus 0.1 Å, and hollows of different stacking aren't told apart.", "search": "The learned potential PET-MAD began 18 scans and 40 guesses with the bonds half made, and refined the lowest, which it also tried at 24 other places. Another learned potential climbed from 32 copies of the lowest tops. DFT tried 4 of the lowest paths, and a lower one may exist. Moves between sites and conformers are taken to be faster than the step. One calculator jumped between all these structures, which is the likely cause of any warning on its trajectory's energy.", "known_errors": ["Against 15 barriers of small molecules on Ru, Rh, Ir and NiAl, derived from measurements (three are those of functionals that match molecular beams, one of them RPBE), the mean absolute error was 0.41 eV (46% of the mean size) in rev-vdW-DF2, 0.50 (55%) in r²SCAN+rVV10, 0.35 (39%) in optB88-vdW and 0.16 (18%) in RPBE. On average rev-vdW-DF2 put the 7 from the gas 0.56 eV (77%) too low, the 5 splittings on the surface 0.29 eV (31%) too low and the 3 recombinations 0.28 eV (22%) too high. In rev-vdW-DF2, 29 differences between them of over 0.2 eV (0.87 on average) were 58% off, and 86% had the right sign. So rev-vdW-DF2 missed our pass mark (0.2 eV and 25%, with differences under 50% off and 85% right in sign). RPBE met it. Trends between faces are barely tested. No measured case had a halogen, a precursor or a large ligand, or was on Mo or a silicide.", "In all 26 whole reactions that were checked against tabulated enthalpies (of metal halides, carbonyls and RuO₄), all four methods put the way from the gaseous precursor to the film too far uphill, by a mean 1.6 to 1.9 eV a molecule (47% to 57% of the mean size). Their spread doesn't show this error, and how it's shared among the steps is unknown.", "A random 162 steps were searched again on PET-MAD alone, about three times as hard and from another seed. In rev-vdW-DF2 its top was over 0.1 eV lower (about 14% of a typical barrier) in 24, and that much higher in 11. Only 10 of the lower ones were converged saddles that lead to the products, and those were at most 0.5 eV lower.", "As a test of the program alone, VASP made r²SCAN+rVV10 single points on the same structures for 1099 steps of smaller fragments without spin. Its barriers differed from our DFT code's by a mean 0.004 eV (0.6% of their mean size), and by at most 0.03."], "outcome": "The top is a saddle that was converged on DFT's forces, with a negative curvature along its mode. DFT relaxations from its two sides gave the structures before and after it. Those could stop at 0.05 eV/Å, so either may be a shelf and no true minimum.", "top_above_the_reactants_eV": {"rev-vdW-DF2": 0.55, "r²SCAN+rVV10": 0.6, "optB88-vdW": 0.54, "RPBE": 0.61, "range": "0.07 eV, 12% of their mean size (0.06 eV without RPBE)"}, "top_above_the_free_molecule_eV": {"rev-vdW-DF2": -1.03, "r²SCAN+rVV10": -0.99, "optB88-vdW": -1.13, "RPBE": 1.02, "range": "2.15 eV, 206% of their mean size (0.14 eV without RPBE)", "signs": "differ, but only by RPBE's"}, "reaction_energy_eV": {"rev-vdW-DF2": -0.16, "r²SCAN+rVV10": -0.18, "optB88-vdW": -0.08, "RPBE": -0.22, "range": "0.14 eV, 88% of their mean size (0.10 eV without RPBE)", "signs": "agree"}, "rates": {"about": "By transition-state theory, at kT/h over the highest in free energy of the top and the two sides, with no tunnelling, diffusion or count of equivalent paths. Where two fragments meet, a constant is per site, and is to be multiplied by both coverages. The adsorbate's atoms vibrate harmonically on a rigid slab, with imaginary modes and those under 50 cm⁻¹ raised to that, which understates the entropy of what is loosely bound.", "°C": [200, 300, 400], "forward": {"rev-vdW-DF2_zero_point_change_to_the_top_eV": -0.01, "rev-vdW-DF2_prefactor_over_the_top_at_300_°C_per_s": "3.3e+12", "log10_rate_constant_per_s": {"rev-vdW-DF2": [6.8, 7.8, 8.5], "r²SCAN+rVV10": [6.3, 7.4, 8.2], "optB88-vdW": [6.9, 7.9, 8.6], "RPBE": [6.1, 7.2, 8.0], "range": [0.8, 0.7, 0.6], "range_without_RPBE": [0.6, 0.5, 0.4]}}, "backward": {"rev-vdW-DF2_zero_point_change_to_the_top_eV": 0.0, "rev-vdW-DF2_prefactor_over_the_top_at_300_°C_per_s": "8.5e+11", "log10_rate_constant_per_s": {"rev-vdW-DF2": [4.4, 5.7, 6.6], "r²SCAN+rVV10": [3.6, 5.1, 6.1], "optB88-vdW": [5.3, 6.4, 7.3], "RPBE": [3.1, 4.7, 5.7], "range": [2.2, 1.7, 1.6], "range_without_RPBE": [1.7, 1.3, 1.2]}}, "from_the_gas": {"about": "Of an ideal gas that is trapped at every collision, and then either leaves or takes this step, on 15 sites a nm².", "collisions_per_site_and_s_at_10_Pa": [5600.0, 5100.0, 4700.0], "log10_chance_per_collision": {"rev-vdW-DF2": [0.0, 0.0, -0.1], "r²SCAN+rVV10": [0.0, 0.0, -0.1], "optB88-vdW": [0.0, 0.0, 0.0], "RPBE": [-18.0, -16.0, -14.6], "range": [18.0, 16.0, 14.6], "range_without_RPBE": [0.0, 0.0, 0.1]}}}, "in_rev-vdW-DF2": {"apart": {"Al(CH3CH(CH2)CH3)2(Cp)*": "Al to 2 Al and 1 Sc; C to 1 Sc (×2); H to 1 Sc", "Al(CH3CH(CH2)CH3)(Cp)*": "Al to 2 Al and 1 Sc; C to 1 Sc", "CH3CH(CH2)CH3*": "C to 1 Al and 1 Sc; C to 1 Sc; H to 1 Sc"}, "along_the_path": {"before": {"eV_against_the_top_on_the_structures_mesh": -0.46, "parting_Al1–C15_Å": 2.02, "bonded": "Al to 2 Al and 1 Sc; C to 1 Sc (×2); H to 1 Sc"}, "top": {"eV_against_the_top_on_the_structures_mesh": 0.0, "parting_Al1–C15_Å": 2.85, "bonded": "Al to 2 Al and 1 Sc; C to 1 Al; H to 1 Sc; C to 1 Sc"}, "after": {"eV_against_the_top_on_the_structures_mesh": -0.54, "parting_Al1–C15_Å": 4.32, "bonded": "Al to 2 Al and 1 Sc; C to 1 Al and 1 Sc; C to 1 Sc; H to 1 Sc"}}, "at_the_top": {"bonds_to_the_slab_Å": {"Al1–Al(s)": [2.59, 3.0], "Al1–Sc(s)": [2.87], "C15–Al(s)": [2.11], "H25–Sc(s)": [2.27], "C30–Sc(s)": [2.78]}, "own_bonds_Å": {"Al1–C2": 2.01, "C2–C5": 1.54, "C5–C7": 1.53, "C5–C11": 1.53, "C15–C18": 1.54, "C18–C20": 1.53, "C18–C24": 1.53, "C28–C30": 1.44, "C30–C32": 1.38, "Al1–C34": 2.07, "C32–C34": 1.46, "C28–C36": 1.38, "C34–C36": 1.47}, "bader_charge_e": -1.21, "bader_charges_e": {"Al1": 1.1, "C2": -0.71, "C5": 0.09, "C7": 0.02, "C11": 0.02, "C15": -0.61, "C18": 0.08, "C20": 0.02, "C24": 0.0, "C28": -0.08, "C30": -0.16, "C32": -0.07, "C34": -0.53, "C36": -0.09}, "work_function_eV": {"clean": 4.43, "with_it": 3.98}, "d_band_centre_of_the_bonded_atoms_when_clean_eV": 1.96, "largest_move_of_a_slab_atom_Å": 0.48, "wavenumbers_cm-1": "69i 35 47 53 70 71 84 93 96 105 109 111 131 133 167 186 194 216 227 233 258 268 304 331 371 382 388 416 418 514 540 577 591 599 639 695 741 761 804 812 814 817 867 872 889 896 919 922 933 938 962 979 982 1000 1022 1040 1058 1062 1096 1132 1136 1140 1170 1174 1189 1217 1283 1285 1292 1305 1307 1330 1345 1350 1358 1367 1369 1372 1396 1403 1426 1434 1436 1445 1447 1452 1456 1471 2690 2804 2845 2867 2867 2895 2904 2915 2930 2931 2942 2977 2990 2991 2996 3002 3007 3009 3013 3021 3107 3123 3141", "structure_Å": "Al1 0.00 0.00 2.11; C2 1.59 1.02 2.78; H3 2.16 1.52 1.95; H4 1.11 1.90 3.26; C5 2.65 0.43 3.74; H6 3.05 -0.49 3.28; C7 2.06 0.09 5.10; H8 1.27 -0.68 5.04; H9 1.62 0.98 5.57; H10 2.83 -0.30 5.78; C11 3.82 1.41 3.91; H12 4.29 1.64 2.94; H13 4.60 0.99 4.57; H14 3.47 2.36 4.35; C15 1.16 -2.56 2.55; H16 0.96 -1.66 3.17; H17 2.24 -2.72 2.75; C18 0.34 -3.72 3.16; H19 -0.65 -3.74 2.66; C20 0.10 -3.55 4.66; H21 1.07 -3.49 5.20; H22 -0.46 -2.63 4.89; H23 -0.46 -4.40 5.07; C24 1.01 -5.07 2.92; H25 1.43 -5.18 1.89; H26 0.33 -5.91 3.11; H27 1.89 -5.18 3.56; C28 -3.47 0.71 2.88; H29 -4.25 1.45 2.70; C30 -3.61 -0.71 2.68; H31 -4.54 -1.23 2.40; C32 -2.44 -1.33 3.08; H33 -2.27 -2.41 3.11; C34 -1.50 -0.31 3.51; H35 -0.86 -0.49 4.38; C36 -2.22 0.96 3.40; H37 -1.83 1.93 3.70; Sc(s) 1.65 0.68 -0.14; Al(s) 1.15 -2.23 0.47; Al(s) -1.05 -0.36 -0.23; Sc(s) 0.58 -5.08 -0.21; Sc(s) -3.79 -1.24 -0.04"}}, "notes": ["Whatever has over nine atoms other than H is in a wider cell than the rest. Each energy is taken against its own cell's clean slab.", "In RPBE the reactant lies above the free molecule at this structure, so that method's rates here mean little.", "No barrier was sought between the gas and its adsorbed state."], "run_times": ["a search for a fragment's poses with the learned potential PET-MAD (149 atoms): 2,561 s on 16 vCPUs (Intel Xeon).", "a search for a step's saddles with the learned potential PET-MAD (149 atoms): 3,311 s on 16 vCPUs (Intel Xeon).", "rev-vdW-DF2 search for a saddle and its ends in our DFT code, with the learned potential PET-MAD choosing the steps, 2 runs (149 atoms): 1,363 to 2,172 s each on 16 vCPUs (AMD EPYC, Intel Xeon).", "rev-vdW-DF2 relaxation of a slab in our DFT code (112 atoms): 53 s on 16 vCPUs (AMD EPYC).", "rev-vdW-DF2 single point on a slab in our DFT code, with a search for lower electronic states, 3 runs (112 to 149 atoms): 47 to 405 s each on 16 vCPUs (AMD EPYC).", "r²SCAN+rVV10 single point on a slab in our DFT code, with a search for lower electronic states, 2 runs (112 to 149 atoms): 153 to 450 s each on 16 vCPUs (AMD EPYC, Intel Xeon).", "optB88-vdW single point on a slab in our DFT code, with a search for lower electronic states, 2 runs (112 to 149 atoms): 37 to 47 s each on 16 vCPUs (AMD EPYC).", "RPBE single point on a slab in our DFT code, with a search for lower electronic states, 2 runs (112 to 149 atoms): 37 to 65 s each on 16 vCPUs (AMD EPYC, Intel Xeon).", "searches for saddles and their ends with a learned potential, and not DFT (149 atoms): 31 s on one shared H100.", "rev-vdW-DF2 force constants of an adsorbate by finite differences in our DFT code, 7 runs (149 atoms): 698 to 3,105 s each on 16 vCPUs (AMD EPYC, Intel Xeon)."]}